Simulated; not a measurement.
{"formula": "RuO2", "space_group": "Pa-3", "property": "cell", "units": {"volume": "Å³ per atom", "a": "Å"}, "notes": ["A calculated cell leaves out zero-point and thermal expansion, unless its method names them.", "The starting structure is a calculated one from the Materials Project, with 12 atoms in the primitive cell.", "Each ground state has the lowest of a few collinear magnetic orders, which needn't be the real crystal's.", "A method without structure_from relaxed the crystal itself. Its time sums all of its runs on this crystal, with any search of magnetic orders. A method with structure_from starts from that ground state, whose runs its time leaves out, and so does one with relaxed_again_from, which then relaxes the crystal by its own method. Runs on elements and free atoms, which many crystals share, are mostly left out too. Machines differ, so like runs' times can differ severalfold. K-points are counted before symmetry."], "notes_on_several_methods": [{"methods": ["LAK", "MS2", "r²SCAN", "r²SCAN+D3", "r²SCAN+D4", "r²SCAN+rVV10", "SCAN"], "note": "The ground state's runs didn't search the filling of the open d or f shell, so a state of lower energy, perhaps with a gap, may have been missed."}], "calculated": {"the local density approximation": [{"method": "LDA", "program": "our DFT code", "values": {"volume": 9.1, "a": 4.779}, "magnetic_order": "none", "vCPU_hours": 0.21, "longest_run": "Our DFT code, LDA single point (24 atoms, 128 k-points, spin-polarised, light settings): 64 s on 4 vCPUs (Intel Xeon)"}], "GGAs": [{"method": "AM05", "program": "VASP 6.6.1", "values": {"volume": 9.3, "a": 4.815}, "magnetic_order": "none"}, {"method": "BLYP", "program": "our DFT code", "values": {"volume": 10.03, "a": 4.937}, "magnetic_order": "none", "vCPU_hours": 0.34, "longest_run": "Our DFT code, BLYP single point (24 atoms, 128 k-points, spin-polarised, light settings): 88 s on 4 vCPUs (Intel Xeon)"}, {"method": "PBE", "program": "our DFT code", "values": {"volume": 9.65, "a": 4.874}, "magnetic_order": "none", "vCPU_hours": 0.29, "longest_run": "Our DFT code, PBE single point (24 atoms, 128 k-points, spin-polarised, light settings): 69 s on 4 vCPUs (Intel Xeon)"}, {"method": "PBEsol", "program": "our DFT code", "values": {"volume": 9.31, "a": 4.817}, "magnetic_order": "none", "vCPU_hours": 0.3, "longest_run": "Our DFT code, PBEsol single point (24 atoms, 128 k-points, spin-polarised, light settings): 76 s on 4 vCPUs (Intel Xeon)"}, {"method": "revPBE", "program": "our DFT code", "values": {"volume": 9.8, "a": 4.899}, "magnetic_order": "none", "vCPU_hours": 0.3, "longest_run": "Our DFT code, revPBE single point (24 atoms, 128 k-points, spin-polarised, light settings): 54 s on 4 vCPUs (AMD EPYC)"}, {"method": "RPBE", "program": "our DFT code", "values": {"volume": 9.86, "a": 4.909}, "magnetic_order": "none", "vCPU_hours": 0.29, "longest_run": "Our DFT code, RPBE single point (24 atoms, 128 k-points, spin-polarised, light settings): 85 s on 4 vCPUs (Intel Xeon)"}], "GGAs with dispersion forces": [{"method": "BEEF-vdW", "program": "VASP 6.6.1", "values": {"volume": 9.81, "a": 4.901}, "magnetic_order": "none"}, {"method": "optB86b-vdW", "program": "VASP 6.6.1", "values": {"volume": 9.5, "a": 4.849}, "magnetic_order": "none"}, {"method": "optB88-vdW", "program": "VASP 6.6.1", "values": {"volume": 9.64, "a": 4.872}, "magnetic_order": "none"}, {"method": "PBE+D3", "program": "our DFT code", "values": {"volume": 9.52, "a": 4.852}, "magnetic_order": "none", "vCPU_hours": 0.25, "longest_run": "Our DFT code, PBE+D3 single point (24 atoms, 128 k-points, spin-polarised, light settings): 51 s on 4 vCPUs (AMD EPYC)"}, {"method": "rev-vdW-DF2", "program": "VASP 6.6.1", "values": {"volume": 9.52, "a": 4.852}, "magnetic_order": "none"}, {"method": "revPBE+D3", "program": "our DFT code", "values": {"volume": 9.52, "a": 4.853}, "magnetic_order": "none", "vCPU_hours": 0.24, "longest_run": "Our DFT code, revPBE+D3 single point (24 atoms, 128 k-points, spin-polarised, light settings): 49 s on 4 vCPUs (AMD EPYC)"}, {"method": "rVV10", "program": "VASP 6.6.1", "values": {"volume": 9.89, "a": 4.914}, "magnetic_order": "none"}, {"method": "vdW-DF-cx", "program": "VASP 6.6.1", "values": {"volume": 9.4, "a": 4.831}, "magnetic_order": "none"}, {"method": "vdW-DF2", "program": "VASP 6.6.1", "values": {"volume": 10.33, "a": 4.985}, "magnetic_order": "none"}, {"method": "vdW-DF3-opt2", "program": "VASP 6.6.1", "values": {"volume": 9.49, "a": 4.847}, "magnetic_order": "none"}], "meta-GGAs": [{"method": "LAK", "program": "VASP 6.6.1", "values": {"volume": 9.97, "a": 4.928}, "magnetic_order": "antiferromagnetic"}, {"method": "MS2", "program": "VASP 6.6.1", "notes": ["In our tests on magnetic metals, MS2's runs in VASP on one structure settled in states up to 0.17 eV per atom apart."], "values": {"volume": 9.43, "a": 4.836}, "magnetic_order": "ferromagnetic"}, {"method": "revTPSS", "program": "VASP 6.6.1", "values": {"volume": 9.48, "a": 4.846}, "magnetic_order": "none"}, {"method": "r²SCAN", "program": "our DFT code", "values": {"volume": 9.49, "a": 4.848}, "magnetic_order": "antiferromagnetic", "vCPU_hours": 2.3, "longest_run": "Our DFT code, r²SCAN relaxation (12 atoms, 432 k-points, spin-polarised, 5 steps): 2.6 min on 16 vCPUs (AMD EPYC)"}, {"method": "r²SCAN", "program": "VASP 6.6.1", "values": {"volume": 9.5, "a": 4.85}, "magnetic_order": "antiferromagnetic"}, {"method": "r²SCAN+D3", "program": "our DFT code", "values": {"volume": 9.43, "a": 4.836}, "magnetic_order": "antiferromagnetic, undecided", "vCPU_hours": 1.9, "longest_run": "Our DFT code, r²SCAN+D3 single point with band energies (12 atoms, 700 k-points, bands at 534 k-points, spin-polarised): 80 s on 16 vCPUs (AMD EPYC)"}, {"method": "r²SCAN+D4", "program": "our DFT code", "values": {"volume": 9.44, "a": 4.838}, "magnetic_order": "antiferromagnetic, undecided", "vCPU_hours": 2.2, "longest_run": "Our DFT code, r²SCAN+D4 relaxation (12 atoms, 432 k-points, spin-polarised, 5 steps): 2.8 min on 16 vCPUs (Intel Xeon)"}, {"method": "r²SCAN+rVV10", "program": "our DFT code", "values": {"volume": 9.42, "a": 4.834}, "magnetic_order": "antiferromagnetic, undecided", "vCPU_hours": 2.2, "longest_run": "Our DFT code, r²SCAN+rVV10 relaxation (12 atoms, 432 k-points, spin-polarised, 6 steps): 2.1 min on 16 vCPUs (Intel Xeon)"}, {"method": "SCAN", "program": "VASP 6.6.1", "values": {"volume": 9.5, "a": 4.849}, "magnetic_order": "antiferromagnetic"}], "hybrid functionals": [{"method": "B3LYP", "program": "our DFT code", "values": {"volume": 9.82, "a": 4.902}, "magnetic_order": "antiferromagnetic", "vCPU_hours": 39, "longest_run": "Our DFT code, B3LYP relaxation (12 atoms, 5×5×5 k-mesh, spin-polarised, 7 steps): 20 min on 16 vCPUs (AMD EPYC)"}, {"method": "HSE06", "program": "our DFT code", "values": {"volume": 9.49, "a": 4.847}, "magnetic_order": "antiferromagnetic", "vCPU_hours": 26, "longest_run": "Our DFT code, HSE06 relaxation (12 atoms, 5×5×5 k-mesh, spin-polarised, 5 steps): 14 min on 16 vCPUs (AMD EPYC)"}, {"method": "HSE06+D3", "program": "our DFT code", "values": {"volume": 9.34, "a": 4.821}, "magnetic_order": "antiferromagnetic", "vCPU_hours": 29, "longest_run": "Our DFT code, HSE06+D3 relaxation (12 atoms, 5×5×5 k-mesh, spin-polarised, 6 steps): 19 min on 16 vCPUs (AMD EPYC)"}, {"method": "HSEsol", "program": "our DFT code", "values": {"volume": 9.26, "a": 4.807}, "magnetic_order": "antiferromagnetic", "vCPU_hours": 26, "longest_run": "Our DFT code, HSEsol relaxation (12 atoms, 5×5×5 k-mesh, spin-polarised, 6 steps): 13 min on 16 vCPUs (AMD EPYC)"}, {"method": "PBE0", "program": "our DFT code", "values": {"volume": 9.5, "a": 4.849}, "magnetic_order": "antiferromagnetic", "vCPU_hours": 32, "longest_run": "Our DFT code, PBE0 relaxation (12 atoms, 5×5×5 k-mesh, spin-polarised, 5 steps): 20 min on 16 vCPUs (AMD EPYC)"}, {"method": "r²SCAN0", "program": "our DFT code", "values": {"volume": 9.45, "a": 4.84}, "magnetic_order": "antiferromagnetic", "vCPU_hours": 23, "longest_run": "Our DFT code, r²SCAN0 relaxation (12 atoms, 5×5×5 k-mesh, spin-polarised, 6 steps): 9.9 min on 16 vCPUs (AMD EPYC)"}, {"method": "r²SCANh", "program": "our DFT code", "values": {"volume": 9.53, "a": 4.853}, "magnetic_order": "antiferromagnetic", "vCPU_hours": 20, "longest_run": "Our DFT code, r²SCANh relaxation (12 atoms, 5×5×5 k-mesh, spin-polarised, 6 steps): 11 min on 16 vCPUs (AMD EPYC)"}]}, "without_a_value": [{"methods": ["OFR2 in VASP"], "why": "Our set-up doesn't run it."}]}